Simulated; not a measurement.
{"formula": "HfFe3B2", "space_group": "P6/mmm", "property": "Bader charges", "method": {"name": "r²SCAN, with Bader's analysis of the density", "program": "our DFT code", "known_error": "In our tests on over 100 crystals, our DFT code's and VASP's mean charges of an element differed by 0.01 e in the median, and by about 0.3 e at most, in perchlorates, where our DFT code's match a calculation with all the electrons."}, "notes": ["A Bader charge is not an oxidation state: in a salt it's usually smaller, and in an alloy it also counts how the atoms share the space.", "Our own script averages the atoms' charges, and gives any maximum of the density on a bond between two like atoms of a non-metal or metalloid to those atoms.", "Electrons between the atoms, as in an electride, count as an atom's unless the density has a maximum there.", "The values leave out spin–orbit coupling.", "The remaining notes are on the crystal's structure and ground state.", "r²SCAN puts the magnetic metals Cr, Fe and Co too low in energy beside many of their compounds, so one that has been made can seem unstable, most of all where that element is among its competing phases.", "r²SCAN can give a metal moments that are too large, or that the real one lacks, and can choose the wrong order."], "caution": "The crystal's structure or ground state is in some doubt; see the notes after the results.", "structure": {"cell": {"a": 4.747, "c": 3.239}, "sites": [["Hf", "1a", 0, 0, 0], ["Fe", "3g", 0.5, 0, 0.5], ["B", "2c", "1/3", "2/3", 0]], "relaxed_in": "r²SCAN", "starting_structure": "a calculated one, made by putting other elements into a structure from the Materials Project or the Crystallography Open Database and relaxing it with the learned potential PET-OMat"}, "values": {"mean_charges_e": {"Hf": 1.77, "Fe": -0.07, "B": -0.78}, "mean_basin_volumes_Å3": {"Hf": 12.4, "Fe": 10.8, "B": 9.1}}, "ground_state": {"method": "r²SCAN", "program": "our DFT code", "energy_above_hull_meV_per_atom": 218, "magnetic_order": "ferromagnetic", "kind_of_order_is_decided_in_this_method": false}, "notes_on_the_results": {"notes": ["The remaining notes are on the crystal's structure and ground state.", "The magnetic order is undecided, since the lowest states are too close to rank with confidence."]}, "run_times": {"this_property": ["Our DFT code, r²SCAN single point with Bader charges (6 atoms, 1,815 k-points, spin-polarised): 44 s on 4 vCPUs (AMD EPYC)."]}}